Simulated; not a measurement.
{"formula": "C15H10BrFO3S", "space_group": "P-1", "property": "orbital make-up of the electronic states", "method": {"name": "r²SCAN+rVV10, with Löwdin's projections of the states", "program": "our DFT code", "known_error": "In our tests on 61 crystals, our DFT code and VASP agreed within 0.05 eV on a centre and 1 point on a share nine times in ten, but another choice of orbitals often changes a share by 10 to 60% of itself, and typically moves a centre by 0.1 eV, or by 0.3 for an early metal's d and 0.7 for a metal's p."}, "notes": ["Our DFT code projects the states on free atoms' orbitals, made orthogonal by Löwdin's method, and our own script averages over energy, so counts and shares are approximate.", "A shell's centre is the mean energy of the middle 80% of its filled states, over all its element's atoms, and its marks are the means around their 10% and 90% points. Its count includes its share of the bonds, so a formally empty shell has one too.", "Energies are from the valence-band top, and states are counted down to −12 eV. A shell may have gaps between its marks, so its centre is a mean and needn't be a level. Weight in a distant band can pull a mark far out, and the centre too.", "The shares of the highest filled and the lowest empty state are means over any states that are degenerate with them. Those within 0.3 eV can differ, since a flatter band nearby can outweigh that state.", "The rest of the states lies in shells that aren't named, such as most elements' outer s, or in no orbital, as between the atoms.", "These states are calculated without spin–orbit coupling, which would split Br 4p.", "The remaining notes are on the crystal's structure and ground state.", "In a crystal of molecules, the gap in r²SCAN+rVV10 was typically 35 to 45% narrower than by G₀W₀ in our tests."], "caution": "Some of these results are doubtful; see the notes after them.", "values": {"filled_shells": {"C 2p": {"electrons_per_atom": 2.7, "centre_eV": -4.93, "lower_mark_eV": -9.4, "upper_mark_eV": -1.0}, "H 1s": {"electrons_per_atom": 0.7, "centre_eV": -5.75, "lower_mark_eV": -9.7, "upper_mark_eV": -3.4}, "O 2p": {"electrons_per_atom": 4.6, "centre_eV": -4.12, "lower_mark_eV": -7.9, "upper_mark_eV": -2.0}, "S 3p": {"electrons_per_atom": 1.6, "centre_eV": -7.35, "lower_mark_eV": -10.5, "upper_mark_eV": -4.8}, "Br 4p": {"electrons_per_atom": 5.0, "centre_eV": -2.27, "lower_mark_eV": -5.3, "upper_mark_eV": -0.7}, "F 2p": {"electrons_per_atom": 5.2, "centre_eV": -6.02, "lower_mark_eV": -9.1, "upper_mark_eV": -3.2}}, "shares_within_0.3_eV_of_the_valence_band_top_percent": {"C 2p": 79, "Br 4p": 13, "O 2p": 5, "H 1s": 1, "F 2p": 1, "the rest": 1}, "shares_within_0.3_eV_of_the_conduction_band_bottom_percent": {"C 2p": 78, "O 2p": 6, "S 3p": 4, "H 1s": 3, "F 2p": 1, "the rest": 8}, "shares_of_the_highest_filled_state_percent": {"C 2p": 76, "Br 4p": 21, "H 1s": 1, "O 2p": 1, "the rest": 1}, "shares_of_the_lowest_empty_state_percent": {"C 2p": 79, "O 2p": 5, "H 1s": 4, "S 3p": 3, "F 2p": 1, "the rest": 7}}, "structure": {"cell": {"a": 7.402, "b": 8.865, "c": 11.389, "alpha": 70.3, "beta": 78.04, "gamma": 68.85}, "sites": [["C", "2i", 0.0911, 0.3364, 0.394], ["C", "2i", 0.1178, 0.1794, 0.9345], ["C", "2i", 0.1177, 0.3842, 0.2641], ["C", "2i", 0.1245, 0.1313, 0.8291], ["C", "2i", 0.1966, 0.3644, 0.4672], ["C", "2i", 0.2193, 0.0577, 0.0311], ["C", "2i", 0.2326, 0.9673, 0.8248], ["C", "2i", 0.2574, 0.4633, 0.2051], ["C", "2i", 0.3275, 0.8927, 0.0282], ["C", "2i", 0.3319, 0.9278, 0.2157], ["C", "2i", 0.3314, 0.4477, 0.4075], ["C", "2i", 0.3444, 0.923, 0.3443], ["C", "2i", 0.3364, 0.8452, 0.9216], ["C", "2i", 0.3621, 0.4956, 0.2774], ["C", "2i", 0.4003, 0.811, 0.1497], ["H", "2i", 0.0363, 0.3055, 0.9409], ["H", "2i", 0.0313, 0.3585, 0.2119], ["H", "2i", 0.0439, 0.2208, 0.7515], ["H", "2i", 0.1729, 0.3242, 0.5683], ["H", "2i", 0.1976, 0.9551, 0.3924], ["H", "2i", 0.2853, 0.4981, 0.1038], ["H", "2i", 0.4096, 1.0163, 0.3431], ["H", "2i", 0.4125, 0.474, 0.4626], ["H", "2i", 0.4157, 0.7186, 0.9157], ["H", "2i", 0.4313, 0.7987, 0.3955], ["O", "2i", 0.2241, 0.0783, 0.1439], ["O", "2i", 0.3507, 0.4185, 0.6986], ["O", "2i", 0.365, 0.4563, 0.9038], ["S", "2i", 0.463, 0.4002, 0.7951], ["Br", "2i", 0.2328, 0.9064, 0.6796], ["F", "2i", 0.0433, 0.7404, 0.5478]], "relaxed_in": "r²SCAN+rVV10", "starting_structure": "a measured one from the Crystallography Open Database"}, "ground_state": {"method": "r²SCAN+rVV10", "program": "our DFT code", "energy_above_hull_meV_per_atom": 278, "magnetic_order": "none"}, "notes_on_the_results": {"notes": ["What a shell has below the lowest energy that is counted, as in the 2s bands of N, O and F, is left out, so its count can be short. That limit may run through a band here, so the marks and centres of S 3p may depend on it.", "The remaining notes are on the crystal's structure and ground state.", "Its volume ends 5% smaller than in the measured structure from which it began. The calculation leaves out thermal and zero-point expansion."]}, "run_times": {"this_property": ["Our DFT code, r²SCAN+rVV10 single point with density of states (62 atoms, 48 k-points, 336-point k-mesh for the density of states): 5.3 min on 16 vCPUs (Intel Xeon)."]}}